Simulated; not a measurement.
{"formula": "Pd2AuGa4", "space_group": "C2/m", "property": "optical response and colour of a metal", "method": {"name": "r²SCAN", "program": "dft", "known_error": "In our tests on 21 metals, its reflectance near 633 nm missed the measured one by 4 percentage points in the median, but by 19 to 28 in copper, TiN and AuAl₂, and in an earlier test by 38 in VN."}, "notes": ["The spectrum is that of independent particles, without local fields or spin–orbit coupling. The free electrons' damping isn't calculated, but taken as 0.1 eV. The transitions between bands are smeared by 0.1 eV, and their lifetimes, which would smooth peaks and dips, are left out.", "A reflectance is a flat surface's at normal incidence, and the colour is that of its mirror reflection in daylight. They and ε are means over polarisations. The film is free-standing and has that mean ε, and the sunlight is AM1.5G. The sphere is far smaller than the wavelength, and a value for a range is a mean over photon energy.", "The lowest plasmon is taken as the first energy at which ε₁ rises through zero with an ε₂ under 2, or under 5 if that zero is sharp. The strongest peak of energy loss can lie far higher. Over 8 eV ε₁ often grazes zero, so the plasmon can be many eV wide, and another zero could have counted. Its energy hasn't been tested against measurement."], "values": {"unscreened_plasma_energy_of_free_electrons_eV": 6.78, "least_unscreened_plasma_energy_over_polarisations_eV": 4.97, "polarisation_of_plasmon_and_onset": "in the direction in which the crystal conducts best", "lowest_plasmon_eV": 13.91, "interband_onset_eV": null, "reflectance_percent": {"450 nm": 59, "550 nm": 59, "633 nm": 64, "650 nm": 64}, "permittivity_at_633_nm": {"ε1": -9.4, "ε2": 13}, "interband_ε2": {"0.5 eV": 65, "0.75 eV": 43, "1 eV": 30, "1.25 eV": 19, "1.5 eV": 15, "2 eV": 12, "3 eV": 12, "5 eV": 6.1}, "plasmonic_quality_−ε1/ε2_at_633_nm": 0.75, "colour_CIELAB": {"L*": 82, "a*": 2, "b*": 1, "C*": 3}, "sunlight_absorbed_by_an_opaque_piece_percent": 30, "daylight_through_a_10_nm_film_percent": 31, "width_of_hyperbolic_range_eV": 0.0, "absorption_of_a_small_sphere_in_water_um2_per_um3": {"400 to 700 nm": 17, "700 to 1350 nm": 4.6}, "mean_interband_ε2_from_800_to_2500_nm": 32}, "structure": {"cell": {"a": 7.268, "b": 3.583, "c": 9.557, "beta": 103.63}, "sites": [["Pd", "4i", 0.0935, 0, 0.2964], ["Au", "2a", 0, 0, 0], ["Ga", "4i", 0.1781, 0, 0.5792], ["Ga", "4i", 0.3572, 0, 0.156]], "relaxed_in": "r²SCAN", "starting_structure": "a calculated one from the Alexandria database"}, "ground_state": {"method": "r²SCAN", "program": "dft", "energy_above_hull_meV_per_atom": 71, "magnetic_order": "none"}, "notes_on_the_results": {"notes": ["The free electrons' plasma energy is 6.78 eV (8.3 at 4° from a, 6.7 along b and 5.0 nearly perpendicular to the ab plane). The plasmon is given for light polarised in the direction in which the crystal conducts best. With the transitions between bands, the lowest plasmon lies at 13.91 eV, where that polarisation's ε₁ rises through zero and ε₂, with the free electrons' part, is 1.2.", "For light polarised in the direction in which the crystal conducts best, the ε₂ of the transitions between bands is already over 1 at 0.3 eV, the lowest energy that is looked at, so no onset is given. A clear window, in which it stays under 1 just above the plasmon, is looked for only where the plasmon lies under 5 eV.", "At 633 nm, by axis, ε is −16 + 16i along b, −16 + 10i along a and 4.3 + 11i perpendicular to the ab plane. Depending on the polarisation, the reflectance runs from 40 to 78%, a contrast of 38 points.", "The absorption of a small sphere of it in water has no strong, clear peak between 0.5 and 5 eV, but rises to 87 μm² per μm³ by 5 eV. The sphere's plasmon needs ε₁ near −3.5 and a small ε₂.", "From 1.72 eV to 2.74 eV, ε₁ is negative for one polarisation and positive for another. But to count as hyperbolic it has to be larger in size than ε₂ in both, and no such range is 0.05 eV wide. Within that stretch it comes nearest at 2.12 eV, where ε is −12 + 10i along a and 6.6 + 13i perpendicular to the ab plane."]}, "run_times": {"this_property": ["r²SCAN single point with independent-particle optics (7 atoms, 540 k-points, 103 bands, k·p interpolation between the k-points): 3.6 min on 4 vCPUs (Intel Xeon)."]}}